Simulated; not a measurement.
{"formula": "Ce2PuN4", "space_group": "Pbam", "property": "electric field gradients and quadrupole couplings", "method": {"name": "r²SCAN", "program": "dft", "known_error": "In our tests on 74 crystals, none a known magnet or with a U, 83 quadrupole couplings lay typically 10% from the measured ones, but small ones can be far off, and in four salts with nearly degenerate d orbitals Fe's Mössbauer splittings were mostly 1.6 to 3 times too large."}, "notes": ["The gradients are for atoms at rest. Vzz is the tensor's principal value of largest size. A coupling is the size of eQVzz/h, for the isotope's tabulated quadrupole moment Q (Stone, IAEA, INDC(NDS)-0833, 2021). A site's number counts its element's sites in the structure's order.", "Spin–orbit coupling is left out, which can move the gradients at and beside Ce and Pu. In our tests it moved some heavy elements' by next to nothing, and Bi's in Bi₂Se₃ by over half.", "The gradients are those of the magnetic state, whose order, uneven filling of the orbitals or slight distortion can give a site a gradient or an asymmetry that the structure's symmetry forbids. Where it makes a site's atoms differ, the largest is given. An NQR line leaves out the hyperfine field of that order, which would split it.", "The remaining notes are on the crystal's structure and ground state.", "r²SCAN leaves the 4f electron of trivalent Ce at the Fermi level, which can make an insulator a metal. A partly filled 4f shell has several states in r²SCAN, and a calculation can end in one that is up to 0.1 eV per atom above the lowest.", "A partly filled 5f shell has several states in r²SCAN, and a calculation can end in one that is up to 0.1 eV per atom above the lowest, with another gap and another ranking of the magnetic orders.", "r²SCAN puts the filled 5f levels of plutonium too high and the empty ones too low, so the real gap may be much wider than r²SCAN's.", "The ground state's two gaps alone don't show whether spin–orbit coupling has inverted the bands.", "r²SCAN can choose the wrong magnetic order, or give one to a crystal that really has none."], "caution": "Some of these results are doubtful; see the notes after them.", "structure": {"cell": {"a": 5.873, "b": 10.19, "c": 3.548}, "sites": [["Ce", "4g", 0.0507, 0.328, 0], ["Pu", "2b", 0, 0, 0.5], ["N", "4g", 0.2542, 0.0341, 0], ["N", "4h", 0.1706, 0.8007, 0.5]], "relaxed_in": "r²SCAN", "starting_structure": "a calculated one from the Alexandria database"}, "values": {"sites": {"Ce": {"Vzz_1e21_V_per_m2": null}, "Pu": {"Vzz_1e21_V_per_m2": null}, "N1": {"Vzz_1e21_V_per_m2": -1.11, "asymmetry": 0.66, "Vzz_axis": "towards a neighbouring Ce", "isotope": "14N", "quadrupole_coupling_size_MHz": 0.548, "highest_NQR_line_MHz": 0.502}, "N2": {"Vzz_1e21_V_per_m2": 0.46, "asymmetry": 0.96, "Vzz_axis": "towards a neighbouring Pu", "isotope": "14N", "quadrupole_coupling_size_MHz": 0.225, "highest_NQR_line_MHz": 0.223}}}, "ground_state": {"method": "r²SCAN", "program": "dft", "energy_above_hull_meV_per_atom": 0, "magnetic_order": "ferromagnetic"}, "notes_on_the_results": {"notes": ["In 10²¹ V/m², Vzz comes out as −12.1 (asymmetry 0.31) at Ce and +48.8 (asymmetry 0.08) at Pu. That isn't given as a value, since the f shell may be partly filled, and this calculation can't be relied on for which of its orbitals are filled.", "By Löwdin's projections, N1's p orbital along the axis of Vzz holds 1.31 electrons, and the two across it 1.32 each on average; N2's p orbital along the axis of Vzz holds 1.32 electrons, and the two across it 1.33 each on average. These counts move charge from anions to cations, so they compare only between sites with like neighbours, and to about 0.03 electron. In our tests an imbalance of under 0.2 electron followed the gradient poorly.", "Where the asymmetry is near 1, Vzz's sign and axis say little.", "The remaining notes are on the crystal's structure and ground state.", "The ground state's moments on plutonium are the spins alone, without the orbital moments that spin–orbit coupling brings. The real moments on plutonium, and their order, may be quite different, or they may vanish.", "The gap depends on the magnetic order: on the k-points of the final runs in r²SCAN, an order with opposed spins at +7.3 meV per Pu has a gap about 0.3 eV wider than the given order's."]}, "run_times": {"this_property": ["r²SCAN single point with electric field gradients (14 atoms, 192 k-points, spin-polarised): 59 s on 16 vCPUs (Intel Xeon).", "r²SCAN single point (14 atoms, 192 k-points, spin-polarised): 1.8 min on 16 vCPUs (Intel Xeon).", "Together these used 44 vCPU-minutes."]}}